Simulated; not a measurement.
{"formula": "SrFeGe2", "space_group": "P2_1/m", "property": "magnetic ground state among collinear orders", "method": {"name": "r²SCAN", "program": "dft", "known_error": "On metals of V to Ni other than oxides and halides in our tests, it told rightly whether a magnet has a net moment or is an antiferromagnet in 82 of 96, made strong magnets' net moments 14% too large on average, and gave moments to 13 of 22 that have no magnetic order. Its competing phases and elements may have used any of our builds. Put on one zero, their energies agreed within 0.13 meV per atom in nine of ten, but about one magnetic run in fifty ended in another state."}, "notes": ["The moments are spins alone, and a site's is that within a sphere whose radius is about 0.4 of its atom's shortest bond.", "A label such as Ge2 counts that element's sites, in the structure's order.", "r²SCAN puts the magnetic metals Cr, Fe and Co too low in energy beside many of their compounds, so one that has been made can seem unstable, most of all where that element is among its competing phases.", "Plain r²SCAN's moments in the antiferromagnetic metals that we tested were about right where the measured ones are large, but 1 to 2 μB too high where those are about 2 μB or less. Plain r²SCAN also gives moments, small or large, to many metals that have no magnetic order."], "caution": "Some of these results are doubtful; see the notes after them.", "structure": {"cell": {"a": 4.716, "b": 4.078, "c": 8.87, "beta": 101.24}, "sites": [["Sr", "2e", 0.0766, 0.25, 0.1984], ["Fe", "2e", 0.3843, 0.25, 0.6233], ["Ge", "2e", 0.4715, 0.25, 0.9112], ["Ge", "2e", 0.8233, 0.25, 0.5152]], "relaxed_in": "r²SCAN", "starting_structure": "a calculated one from the Alexandria database"}, "values": {"magnetic_order": "antiferromagnetic", "kind_of_order_is_decided_in_this_method": true, "net_moment_μB_per_formula_unit": 0.0, "site_moments_μB": {"Fe": [2.7, -2.7], "Ge2": [0.04, -0.04]}, "list_of_orders": [{"order": "spins opposed in all of the Fe–Fe pairs at 3.51 Å, none at 4.21 Å and none at 6.81 Å", "energy_meV_per_magnetic_atom": -24}, {"order": "the ground state's order (spins opposed in all of the Fe–Fe pairs at 3.51 Å, none at 4.21 Å and all at 6.81 Å)", "energy_meV_per_magnetic_atom": -23}, {"order": "spins opposed in all of the Fe–Fe pairs at 3.51 Å, all at 4.21 Å and none at 6.81 Å", "energy_meV_per_magnetic_atom": -17.9}, {"order": "spins opposed in all of the Fe–Fe pairs at 3.51 Å, all at 4.21 Å and all at 6.81 Å", "energy_meV_per_magnetic_atom": -17.4}, {"order": "parallel spins", "energy_meV_per_magnetic_atom": 0}]}, "ground_state": {"method": "r²SCAN", "program": "dft", "energy_above_hull_meV_per_atom": 116}, "notes_on_the_results": {"notes": ["By their coarse meshes of k-points, the list's energies can be several meV off.", "Spins are opposed in all of the Fe–Fe pairs at 3.33 Å and in none at 4.08 Å. The spins form alternating (120) layers, 1.9 Å apart.", "This is the lowest state found from 16 collinear starts. The list's distances and energies, per Fe, are from rougher runs with fewer k-points, on the structure relaxed from parallel spins. With the two compared states relaxed and with the full k-points, this state lies 43 meV per Fe below parallel spins. The order that is lowest in the list has no final run to set against this one, so the pattern of the opposed spins is in doubt. The list leaves out further states, from −17.2 up."]}}